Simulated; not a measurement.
{"formula": "Ag3OF2", "space_group": "C2/m", "property": "orbital make-up of the electronic states", "method": {"name": "r²SCAN, with Löwdin's projections of the states", "program": "our DFT code", "known_error": "In our tests on 61 crystals, our DFT code and VASP agreed within 0.05 eV on a centre and 1 point on a share nine times in ten, but another choice of orbitals often changes a share by 10 to 60% of itself, and typically moves a centre by 0.1 eV, or by 0.3 for an early metal's d and 0.7 for a metal's p."}, "notes": ["Our DFT code projects the states on free atoms' orbitals, made orthogonal by Löwdin's method, and our own script averages over energy, so counts and shares are approximate.", "A shell's centre is the mean energy of the middle 80% of its filled states, over all its element's atoms, and its marks are the means around their 10% and 90% points. Its count includes its share of the bonds, so a formally empty shell has one too.", "What a shell has below the lowest energy that is counted, as in the 2s bands of N, O and F, is left out, so its count can be short.", "Energies are from the valence-band top, and states are counted down to −12 eV. A shell may have gaps between its marks, so its centre is a mean and needn't be a level. Weight in a distant band can pull a mark far out, and the centre too.", "The shares of the highest filled and the lowest empty state are means over any states that are degenerate with them. Those within 0.3 eV can differ, since a flatter band nearby can outweigh that state.", "The rest of the states lies in shells that aren't named, such as most elements' outer s, or in no orbital, as between the atoms. Most metals' empty p shells aren't projected on, so their neighbours' counts and shares take in part of that weight.", "The remaining notes are on the crystal's structure and ground state.", "r²SCAN can choose the wrong magnetic order, or give one to a crystal that really has none."], "caution": "The crystal's structure or ground state is in some doubt; see the notes after the results.", "structure": {"cell": {"a": 5.909, "b": 10.424, "c": 5.937, "beta": 112.17}, "sites": [["Ag", "2a", 0, 0, 0], ["Ag", "2d", 0, 0.5, 0.5], ["Ag", "4g", 0, 0.3498, 0], ["Ag", "4h", 0, 0.1422, 0.5], ["O", "4i", 0.3057, 0, 0.7489], ["F", "8j", 0.2134, 0.1929, 0.2371]], "relaxed_in": "r²SCAN", "starting_structure": "a calculated one from the Alexandria database"}, "values": {"filled_shells": {"Ag 4d": {"electrons_per_atom": 9.7, "centre_eV": -2.53, "lower_mark_eV": -4.9, "upper_mark_eV": -1.2}, "O 2p": {"electrons_per_atom": 5.0, "centre_eV": -3.53, "lower_mark_eV": -5.7, "upper_mark_eV": -0.5}, "F 2p": {"electrons_per_atom": 5.7, "centre_eV": -4.53, "lower_mark_eV": -5.7, "upper_mark_eV": -1.7}}, "shares_within_0.3_eV_of_the_valence_band_top_percent": {"Ag 4d": 50, "O 2p": 33, "F 2p": 11, "the rest": 6}, "shares_within_0.3_eV_of_the_conduction_band_bottom_percent": {"Ag 4d": 48, "O 2p": 33, "F 2p": 10, "the rest": 9}, "shares_of_the_highest_filled_state_percent": {"Ag 4d": 49, "O 2p": 34, "F 2p": 12, "the rest": 5}, "shares_of_the_lowest_empty_state_percent": {"Ag 4d": 39, "O 2p": 19, "F 2p": 7, "the rest": 34}}, "ground_state": {"method": "r²SCAN", "program": "our DFT code", "energy_above_hull_meV_per_atom": 44, "magnetic_order": "antiferromagnetic"}, "notes_on_the_results": {"notes": ["The remaining notes are on the crystal's structure and ground state.", "The crystal's relaxation began in space group Immm with 6 atoms in the primitive cell, and didn't keep that symmetry.", "Against the structure on which the magnetic orders were first compared, the lowest one's relaxation shifts atoms by up to 0.33 Å.", "Without a U, the gap in r²SCAN of a compound with moments on an open d shell can be several times too narrow."]}, "run_times": {"this_property": ["Our DFT code, r²SCAN single point with density of states (24 atoms, 80 k-points, 640-point k-mesh for the density of states, spin-polarised): 3.8 min on 16 vCPUs (Intel Xeon)."]}}